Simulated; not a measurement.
{"formula": "Y2Pd2O7", "space_group": "Fd-3m", "property": "effective masses", "method": {"name": "r²SCAN without spin–orbit coupling or phonons, as the bare bands' conductivity masses, averaged over each edge's carriers at 300 K", "program": "The DFT code and BoltzTraP2 26.3.1", "known_error": "We have no test on the edges of a gap that may lie between d levels, whose masses depend strongly on the functional."}, "notes": ["The distance to the next band is the least at one k-point, among the states within 0.1 eV of the edge.", "The remaining notes are on the crystal's structure and ground state.", "In our tests on compounds of Rh, Ir, Pd, Pt or Au with oxygen or a halogen, the gap in r²SCAN was typically 30 to 50% narrower than HSE06's, which may itself be too wide."], "caution": "Some of these results are doubtful; see the notes after them.", "structure": {"origin_choice": 2, "cell": {"a": 10.141}, "sites": [["Y", "16c", 0, 0, 0], ["Pd", "16d", 0.5, 0.5, 0.5], ["O", "8a", 0.125, 0.125, 0.125], ["O", "48f", 0.4118, 0.125, 0.125]], "relaxed_in": "r²SCAN", "starting_structure": "a calculated one from the Alexandria database"}, "values": {"electron_mass_mₑ": 1.1, "electron_density_of_states_mass_mₑ": 1.8, "effective_density_of_conduction_states_at_300_K_per_cm3": 6.3e+19, "conduction_bottom_at": "Γ", "distance_to_the_next_conduction_band_eV": 0.0, "hole_mass_mₑ": 2.1, "hole_density_of_states_mass_mₑ": 6.3, "effective_density_of_valence_states_at_300_K_per_cm3": 3.9e+20, "valence_top_at": "X", "distance_to_the_next_valence_band_eV": 0.0}, "ground_state": {"method": "r²SCAN", "program": "dft", "energy_above_hull_meV_per_atom": 0, "magnetic_order": "none"}, "notes_on_the_results": {"notes": ["Two bands meet at the conduction bottom.", "Two bands meet at the valence top.", "The gap of these bands, 1.33 eV, is well under HSE06's with spin–orbit coupling, 2.65, so their edges may be other states than the real ones, or have other shapes."]}, "run_times": {"this_property": ["r²SCAN single point with band energies (22 atoms, 4×4×4 k-mesh, bands at 16 k-points): 10 s on 4 vCPUs (AMD EPYC).", "r²SCAN single point with band energies, 4 runs (22 atoms, 4×4×4 k-mesh): from 9 s (bands at 96 k-points) to 52 s (bands at 320 k-points) on 16 vCPUs, summing to 96 s.", "BoltzTraP2, band interpolation and Boltzmann transport (22 atoms, 7 bands, 182 irreducible k-points): 6 s on 4 vCPUs (AMD EPYC).", "Together these used 27 vCPU-minutes."]}}